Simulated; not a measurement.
{"formula": "Rb3Ag2NiF9", "space_group": "P-3m1", "property": "magnetic ground state among collinear orders", "method": {"name": "r²SCAN+U (U = 2.4 eV on Ni)", "program": "dft", "known_error": "On oxides and halides with a U in our tests, it told rightly whether a magnet has a net moment or is an antiferromagnet in 158 of 184, missed measured ordered moments by 0.3 μB on average, and gave an order to 10 of 11 that really have none. Its competing phases and elements may have used any of our builds. Put on one zero, their energies agreed within 0.13 meV per atom in nine of ten, but about one magnetic run in fifty ended in another state."}, "notes": ["The moments are spins alone, and a site's is that within a sphere whose radius is about 0.4 of its atom's shortest bond.", "A label such as F1 counts that element's sites, in the structure's order.", "The polarisation is averaged over about 0.1 eV, and is negative since it favours the spin of the negative moments."], "caution": "Some of these results are doubtful; see the notes after them.", "structure": {"cell": {"a": 6.02, "c": 7.382}, "sites": [["Rb", "1a", 0, 0, 0], ["Rb", "2d", "1/3", "2/3", 0.3336], ["Ag", "2d", "1/3", "2/3", 0.8222], ["Ni", "1b", 0, 0, 0.5], ["F", "3e", 0.5, 0, 0], ["F", "6i", 0.1559, 0.8441, 0.6543]], "relaxed_in": "r²SCAN+U (U = 2.4 eV on Ni)", "starting_structure": "a calculated one from the Alexandria database"}, "values": {"magnetic_order": "ferrimagnetic", "kind_of_order_is_decided_in_this_method": true, "net_moment_μB_per_formula_unit": 0.0, "site_moments_μB": {"Ag": 0.53, "Ni": -1.63, "F1": 0.15, "F2": 0.03}, "spin_polarisation_at_fermi_level_percent": -100, "whole_band_gap_of_the_insulating_spin_eV": 4.29, "list_of_orders": [{"order": "parallel spins on Ni with Ag opposed", "energy_meV_per_magnetic_atom": 0}, {"order": "spins opposed in none of the Ni–Ni pairs at 6.02 Å and half at 7.38 Å (0.2 to 0.5 μB on Ag)", "energy_meV_per_magnetic_atom": 16.5}, {"order": "spins opposed in 2/3 of the Ni–Ni pairs at 6.02 Å and all at 7.38 Å (0.4 μB on Ag)", "energy_meV_per_magnetic_atom": 32}, {"order": "spins opposed in none of the Ni–Ni pairs at 6.02 Å and all at 7.38 Å (0.2 μB on Ag)", "energy_meV_per_magnetic_atom": 35}]}, "ground_state": {"method": "r²SCAN+U", "program": "dft", "energy_above_hull_meV_per_atom": 6}, "notes_on_the_results": {"notes": ["By their coarse meshes of k-points, the list's energies can be several meV off.", "Spins are opposed in all of the Ag–Ni pairs at 4.21 Å and in none of the Ag–Ag pairs at 4.36 Å. The pairs that F bridges at over 140° are Ag–F–Ni at 4.21 Å (179°), all opposed; and Ag–F–Ag at 4.36 Å (180°), all parallel.", "This is the lowest state found from 11 collinear starts. The list's distances and energies, per Ag or Ni atom, are from rougher runs with fewer k-points, on the structure relaxed from parallel spins. With the two compared states relaxed and with the full k-points, the best other state of short period whose large spins aren't parallel (spins opposed in 2/3 of the pairs at 6.02 Å and all at 7.38 Å) lies 29 meV per Ag or Ni atom higher. An order that turns over less often, as with two layers up and two down, or unevenly, as with one spin in four, lies closer to parallel spins, at +15.5 meV per Ag or Ni atom with the full k-points, but isn't counted as the best other state. The list leaves out further states, from +40 up.", "The electrons with a U may settle in several states, and this is the lowest that a search found in this cell.", "The ground state's Fermi level lies about 1.0 eV below a gap of about 3.0 eV, with 2 holes between them for every 15 atoms. It is a half-metal, with its gap in the spin of the positive moments.", "The crystal comes out as a metal with its U, which suits insulators: a U favours moments, and an order of charges or orbitals that would open a gap can be missed."]}}